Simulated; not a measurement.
{"formula": "Ti2AlC", "space_group": "R3m", "property": "surface energy and work function", "of": {"face": "(1 0 -1 1)", "terminations": ["Ti, with C at 1.02 Å beneath it as cut", "Ti, with Al at 0.58 Å beneath it as cut"]}, "method": {"name": "r²SCAN on a slab", "program": "dft", "known_error": "In our r²SCAN tests, work functions were 0.2 eV too low on average and up to 0.7 (37 faces of 16 crystals), and five elements' mean surface energies within 21% of measurement; compounds' are untested."}, "notes": ["The surface stress is rough: in our test on one face of a metal, it went from 0.8 to 1.9 N/m with the mesh and the thickness.", "The cut breaks 28.3 Ti–Ti (2.89 to 3.05 Å), 14.2 Ti–Al (2.89 to 2.90 Å), 9.4 Al–Al (3.05 Å) and 9.4 Ti–C (2.09 to 2.11 Å) bonds per nm², for the two new faces together.", "The slab's two sides differ, so its energy and stress are their means, and any pair of numbers is in the order of the terminations.", "The slab is bare and stoichiometric. A learned potential (PET-OMat) chose its cut and starting positions, from which r²SCAN relaxed it, with its middle held. A reconstruction may have been missed, and no other thickness was tried."], "caution": "The crystal's structure or ground state is in some doubt; see the notes after the results.", "values": {"mean_surface_energy_J_per_m2": 2.53, "work_function_eV": [2.99, 3.09], "mean_tensile_surface_stress_averaged_over_directions_N_per_m": 0.6, "outer_atoms_move_out_from_slab_middle_A": [{"Ti": -0.28}, {"Ti": -0.17}]}, "structure": {"cell": {"a": 3.049, "c": 20.66}, "sites": [["Ti", "3a", 0, 0, 0], ["Ti", "3a", 0, 0, 0.2224], ["Al", "3a", 0, 0, 0.4446], ["C", "3a", 0, 0, 0.6119]], "relaxed_in": "r²SCAN", "starting_structure": "a calculated one from the Alexandria database", "slab": {"atoms": 24, "thickness_A": 15.7, "surface_cell": {"a": 3.05, "b": 7.11, "gamma": 102.4}}}, "ground_state": {"method": "r²SCAN", "program": "dft", "energy_above_hull_meV_per_atom": 27, "magnetic_order": "none"}, "notes_on_the_results": {"notes": ["The remaining notes are on the crystal's structure and ground state.", "The crystal lies 27 meV per atom above another structure of this formula, one from the Materials Project in space group P6_3/mmc."]}, "run_times": {"this_property": ["The learned potential PET-OMat, first guess at the structure, which DFT may not use (4 atoms): 11 s on 4 vCPUs (AMD EPYC).", "The learned potential PET-OMat, screening and relaxations of candidate slabs, 3 runs (at most 112 atoms): from 30 s (1 face) to 2.2 min (13 faces) on 16 vCPUs, summing to 3.4 min.", "r²SCAN relaxation in a fixed cell, 2 runs (8 atoms, 144 k-points, cell with vacuum): 10 s (4 steps) and 21 s (5 steps) on 4 vCPUs.", "r²SCAN relaxation in a fixed cell, 2 runs (24 atoms, 72 k-points, cell with vacuum, 5 steps): 23 to 30 s each on 16 vCPUs (AMD EPYC).", "r²SCAN single point, 5 runs: from 10 s (8 atoms, 324 k-points, cell with vacuum) to 45 s (4 atoms, 3,744 k-points) on 4 vCPUs (AMD EPYC), summing to 2.2 min.", "r²SCAN single point, 2 runs (24 atoms, 144 k-points, cell with vacuum): 22 to 85 s each on 16 vCPUs.", "Together these used 1.8 vCPU-hours.", "These runs were for 4 cuts of its faces together."]}}